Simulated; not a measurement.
{"formula": "BaSe", "space_group": "Fm-3m", "property": "a first look at the mean thermal expansion and, from orthorhombic up, each axis's", "method": {"name": "quasi-harmonic phonons in a learned potential, starting from the crystal as relaxed in r²SCAN+rVV10", "program": "the learned potential PET-OMat", "settings": {"potential": "PET-OMat"}, "run_in": "PET-OMat", "by_quantity": ["bulk modulus: PET-OMat, Reuss's bound at 300 K, on a structure that the potential relaxed and DFT didn't", "Grüneisen parameter, linear thermal expansion: PET-OMat, quasi-harmonic to first order, on a structure that the potential relaxed and DFT didn't, at 300 K", "heat capacity: PET-OMat, quasi-harmonic to first order, at constant pressure, on a structure that the potential relaxed and DFT didn't, at 300 K", "mean linear thermal expansion: PET-OMat, quasi-harmonic to first order, on a structure that the potential relaxed and DFT didn't"], "in_general": "The potential, not DFT, relaxes the crystal, whose phonons are calculated with it pulled and pushed. Grüneisen's relation gives the expansion, at the volume of 0 K. A potential's phonons can change erratically with strain. Which axis expands most is often wrong. The potential gives the forces and stresses. Our own scripts relax the crystal and take its compliance and force constants by finite differences, phonopy interpolates those, and the scripts sum over the modes.", "caveats": ["This first-order formula was chosen here over the full quasi-harmonic one because it matched measured expansions better, and this crystal may have been among those compared."]}, "notes": ["Thermal expansion, quasi-harmonic to first order, in the learned potential PET-OMat, which learned PBE. The potential itself relaxed the crystal, to 37.37 Å³ per atom, and every value here is for that structure, which DFT didn't relax. The phonons are on a dense mesh, with the crystal pulled and pushed a little. It leaves out electrons, spins, defects, melting and other changes of phase, and any anharmonicity beyond the modes' shift with strain."], "values": {"mean_linear_thermal_expansion_at_300_K_by_a_learned_potential_in_10⁻⁶/K": 15.7, "mean_linear_thermal_expansion_from_300_to_1000_K_by_a_learned_potential_in_10⁻⁶/K": 15.9, "mean_Grüneisen_parameter_at_300_K_by_a_learned_potential": 1.51, "thermal_pressure_coefficient_at_300_K_by_a_learned_potential_in_MPa/K": 1.64, "Reuss_bulk_modulus_at_300_K_by_a_learned_potential_in_GPa": "33.3 (and 35.3 at 0 K without vibrations)", "heat_capacity_at_constant_pressure_at_300_K_by_a_learned_potential_in_J/(K·mol_of_atoms)": 25.0, "thermal_expansion_along_a_at_300_K_by_a_learned_potential_in_10⁻⁶/K": 15.7, "thermal_expansion_along_b_at_300_K_by_a_learned_potential_in_10⁻⁶/K": 15.7, "thermal_expansion_along_c_at_300_K_by_a_learned_potential_in_10⁻⁶/K": 15.7}, "structure": {"cell": {"a": 6.608}, "sites": [["Ba", "4a", 0, 0, 0], ["Se", "4b", 0.5, 0.5, 0.5]], "relaxed_in": "r²SCAN+rVV10", "starting_structure": "a measured one from the Crystallography Open Database"}, "notes_on_the_results": {"notes": ["At 300 K the mean linear coefficient is 15.7 × 10⁻⁶/K. The mean coefficient is 13.6 at 100 K, 15.4 at 200 K, 15.9 at 400 K, 15.9 at 500 K, 16.0 at 700 K and 16.0 at 1000 K, and averages 15.9 from 300 to 1000 K. The modes and the stiffness are kept as at 0 K, so a real crystal's coefficient usually rises further when hot.", "At 300 K the coefficient is the mean Grüneisen parameter, 1.51, times the heat capacity, 1.09 J/(K cm³), over three times the bulk modulus, 34.8 GPa by Reuss's bound, all at the volume that zero-point motion gives at 0 K. The first two multiply to the thermal pressure coefficient, by which the pressure rises at fixed volume: 1.64 MPa/K.", "The lowest third of the modes, at 59 cm⁻¹ on average and with 80% of their kinetic energy on Ba, have a Grüneisen parameter of 1.05, and add 3.7 × 10⁻⁶/K to the mean coefficient. For the middle third (96 cm⁻¹, 58% on Se) those are 1.71 and 5.9, and for the highest (119 cm⁻¹, 71% on Se) 1.79 and 6.1.", "Zero-point motion changes the static crystal's volume by +0.33%, and warming to 300 K by a further +1.14%. That takes the bulk modulus from the static crystal's 35.3 GPa to 33.3. The heat capacity at 300 K is 24.5 J/(K·mol of atoms) at constant volume, and 25.0 at constant pressure."]}, "run_times": {"this_calculation": ["The learned potential PET-OMat, relaxation (2 atoms): 8 s on 4 vCPUs (AMD EPYC).", "The learned potential PET-OMat, relaxation, and quasi-harmonic phonons in supercells (2-atom unit cell): 27 s on 4 vCPUs (AMD EPYC).", "Together these used 2.3 vCPU-minutes."]}}